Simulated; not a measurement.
{"formula": "Mo2Rh9Zn", "space_group": "P4/mmm", "property": "optical response and colour of a metal", "method": {"name": "r²SCAN", "program": "dft", "known_error": "In our tests on 21 metals, its reflectance near 633 nm missed the measured one by 4 percentage points in the median, but by 19 to 28 in copper, TiN and AuAl₂, and in an earlier test by 38 in VN."}, "notes": ["The spectrum is that of independent particles, without local fields or spin–orbit coupling. The free electrons' damping isn't calculated, but taken as 0.1 eV. The transitions between bands are smeared by 0.1 eV, and their lifetimes, which would smooth peaks and dips, are left out.", "A reflectance is a flat surface's at normal incidence, and the colour is that of its mirror reflection in daylight. They and ε are means over polarisations. The film is free-standing and has that mean ε, and the sunlight is AM1.5G. The sphere is far smaller than the wavelength, and a value for a range is a mean over photon energy.", "The lowest plasmon is taken as the first energy at which ε₁ rises through zero with an ε₂ under 2, or under 5 if that zero is sharp. The strongest peak of energy loss can lie far higher. Over 8 eV ε₁ often grazes zero, so the plasmon can be many eV wide, and another zero could have counted. Its energy hasn't been tested against measurement."], "structure": {"cell": {"a": 3.824, "c": 11.438}, "sites": [["Mo", "2g", 0, 0, 0.3259], ["Rh", "1c", 0.5, 0.5, 0], ["Rh", "2e", 0, 0.5, 0.5], ["Rh", "2h", 0.5, 0.5, 0.3358], ["Rh", "4i", 0, 0.5, 0.1701], ["Zn", "1a", 0, 0, 0]], "relaxed_in": "r²SCAN", "starting_structure": "a calculated one from the Alexandria database"}, "values": {"unscreened_plasma_energy_of_free_electrons_eV": 4.96, "least_unscreened_plasma_energy_over_polarisations_eV": 3.97, "polarisation_of_plasmon_and_onset": "across c", "lowest_plasmon_eV": 9.89, "interband_onset_eV": null, "reflectance_percent": {"450 nm": 73, "550 nm": 75, "633 nm": 72, "650 nm": 71}, "permittivity_at_633_nm": {"ε1": -9.2, "ε2": 64}, "interband_ε2": {"0.5 eV": 68, "0.75 eV": 72, "1 eV": 80, "1.25 eV": 72, "1.5 eV": 61, "2 eV": 62, "3 eV": 23, "5 eV": 6.7}, "plasmonic_quality_−ε1/ε2_at_633_nm": 0.15, "colour_CIELAB": {"L*": 89, "a*": -2, "b*": 1, "C*": 2}, "sunlight_absorbed_by_an_opaque_piece_percent": 28, "daylight_through_a_10_nm_film_percent": 6, "width_of_hyperbolic_range_eV": 0.0, "absorption_of_a_small_sphere_in_water_um2_per_um3": {"400 to 700 nm": 6.2, "700 to 1350 nm": 2.1}, "mean_interband_ε2_from_800_to_2500_nm": 72}, "ground_state": {"method": "r²SCAN", "program": "dft", "energy_above_hull_meV_per_atom": 11, "magnetic_order": "none"}, "notes_on_the_results": {"notes": ["The free electrons' plasma energy is 4.96 eV (5.4 across c and 4.0 along c). The plasmon is given for light polarised across c, where the crystal conducts best. That polarisation's ε₁ first rises through zero at 0.64 eV, but with an ε₂ of 77 that is too damped to count as a plasmon. The lowest zero that is sharp, or has little loss, is the plasmon at 9.89 eV.", "Up to 8 eV, the mean ε₂ of the transitions between bands has a local peak of 80 at 1.0 eV. For light polarised across c, the ε₂ of the transitions between bands is already over 1 at 0.3 eV, the lowest energy that is looked at, so no onset is given. A clear window, in which it stays under 1 just above the plasmon, is looked for only where the plasmon lies under 5 eV.", "The absorption of a small sphere of it in water has no strong, clear peak between 0.5 and 5 eV, but rises to 60 μm² per μm³ by 5 eV. The sphere's plasmon needs ε₁ near −3.5 and a small ε₂.", "From 1.16 eV to 1.94 eV, ε₁ is negative for one polarisation and positive for another. But to count as hyperbolic it has to be larger in size than ε₂ in both, and no such range is 0.05 eV wide. Within that stretch it comes nearest at 1.83 eV, where ε is −5.6 + 62i across c and 5.4 + 61i along c."]}, "run_times": {"this_property": ["r²SCAN single point with independent-particle optics (12 atoms, 384 k-points, 192-point k-mesh for the optics, 206 bands, k·p interpolation between the k-points): 2.6 min on 4 vCPUs (Intel Xeon)."]}}